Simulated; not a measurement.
{"step": "AlH(CH3)Br* → Al(CH3)Br* + H*", "face": "γ-TiAl(110)", "about": "Part of a network of reactions for the thermal atomic layer deposition of TiAl on itself. The slab was cut from the crystal at rev-vdW-DF2's lattice (a = 2.808, c = 4.064 Å), and is 8.4 Å thick, with its lowest 57% of atoms held and Al outermost. Its indices are those of the usual four-atom cell, whose a is √2 times that one. In rev-vdW-DF2 it had the lowest surface energy, by only 1 to 3%, of 8 endings of 5 low-index faces that aren't polar, each in its smallest cell, at chemical potentials midway between those of the film's equilibria with its two neighbouring solids. In rev-vdW-DF2's tests of this slab with Cl, CO and an adatom, a finer k-mesh than the energies' moved an energy of adsorption by up to 0.02 eV (1.3%), a wider cell (where the site was the same) by 0.02 eV (1.4%), and more held layers by 0.09 eV (6.0%), where the percentages are of those energies' mean size. The film is taken to be this form of the crystal, though it may grow in another, or be amorphous. The clean slab has no moment in rev-vdW-DF2, but r²SCAN+rVV10 has a magnetic state that is 5 meV an atom lower, which isn't used.", "method": "Plane-wave PAW DFT in our DFT code. rev-vdW-DF2 made the structures and vibrations, from starts that learned potentials proposed, and r²SCAN+rVV10, optB88-vdW and RPBE are single points on those structures. optB88-vdW is close kin to rev-vdW-DF2, so their agreement shows little, and RPBE has no dispersion, so it binds large fragments too weakly. A star marks what is adsorbed. Each fragment is alone in its cell on a clean face, where a film that grows is crowded and rough. Energies are electronic, with no zero-point energy unless they say so. The slab is Al48Ti36, with its lowest 48 atoms held, in a cell of 1.37 nm² by 25 Å, with a dipole correction. Its k-mesh is 2×2 shifted for structures and 3×3 for energies, which are extrapolated from a Gaussian smearing of 0.2 eV. Each energy had a search for lower electronic states. rev-vdW-DF2's also tested for a magnet, and the other methods have spin only where it found one. Wavenumbers are with the slab held still, so by the reduced mass the stretch of a bond to one of its atoms is too low, by up to about half where that atom is much the lighter. Reactants and products are each at their lowest found, and apart, from runs that aren't among those timed here. Free molecules and solids were relaxed in rev-vdW-DF2 too, in cells and meshes of their own, and each method has one cutoff for them and the slab. Atoms count as bonded within 1.22 times the sum of their covalent radii plus 0.1 Å, and hollows of different stacking aren't told apart.", "search": "The learned potential PET-MAD began 18 scans and 40 guesses with the bonds half made, and refined the lowest, which it also tried at 24 other places. Another learned potential climbed from 32 copies of the lowest tops. DFT tried 3 of the lowest paths, and a lower one may exist. Moves between sites and conformers are taken to be faster than the step. One calculator jumped between all these structures, which is the likely cause of any warning on its trajectory's energy.", "known_errors": ["Against 15 barriers of small molecules on Ru, Rh, Ir and NiAl, derived from measurements (three are those of functionals that match molecular beams, one of them RPBE), the mean absolute error was 0.41 eV (46% of the mean size) in rev-vdW-DF2, 0.50 (55%) in r²SCAN+rVV10, 0.35 (39%) in optB88-vdW and 0.16 (18%) in RPBE. On average rev-vdW-DF2 put the 7 from the gas 0.56 eV (77%) too low, the 5 splittings on the surface 0.29 eV (31%) too low and the 3 recombinations 0.28 eV (22%) too high. In rev-vdW-DF2, 29 differences between them of over 0.2 eV (0.87 on average) were 58% off, and 86% had the right sign. So rev-vdW-DF2 missed our pass mark (0.2 eV and 25%, with differences under 50% off and 85% right in sign). RPBE met it. Trends between faces are barely tested. No measured case had a halogen, a precursor or a large ligand, or was on Mo or a silicide.", "In all 26 whole reactions that were checked against tabulated enthalpies (of metal halides, carbonyls and RuO₄), all four methods put the way from the gaseous precursor to the film too far uphill, by a mean 1.6 to 1.9 eV a molecule (47% to 57% of the mean size). Their spread doesn't show this error, and how it's shared among the steps is unknown.", "A random 162 steps were searched again on PET-MAD alone, about three times as hard and from another seed. In rev-vdW-DF2 its top was over 0.1 eV lower (about 14% of a typical barrier) in 24, and that much higher in 11. Only 10 of the lower ones were converged saddles that lead to the products, and those were at most 0.5 eV lower.", "As a test of the program alone, VASP made r²SCAN+rVV10 single points on the same structures for 1099 steps of smaller fragments without spin. Its barriers differed from our DFT code's by a mean 0.004 eV (0.6% of their mean size), and by at most 0.03."], "outcome": "The top is a saddle that was converged on DFT's forces, with a negative curvature along its mode. DFT relaxations from its two sides gave the structures before and after it. Those could stop at 0.05 eV/Å, so either may be a shelf and no true minimum.", "top_above_the_reactants_eV": {"rev-vdW-DF2": 0.02, "r²SCAN+rVV10": 0.05, "optB88-vdW": 0.08, "RPBE": 0.12, "range": "0.10 eV, of values near zero (0.06 eV without RPBE)"}, "top_above_the_free_molecule_eV": {"rev-vdW-DF2": -1.8, "r²SCAN+rVV10": -1.99, "optB88-vdW": -1.73, "RPBE": -1.09, "range": "0.90 eV, 54% of their mean size (0.26 eV without RPBE)", "signs": "agree"}, "reaction_energy_eV": {"rev-vdW-DF2": -0.51, "r²SCAN+rVV10": -0.53, "optB88-vdW": -0.45, "RPBE": -0.42, "range": "0.11 eV, 23% of their mean size (0.08 eV without RPBE)", "signs": "agree"}, "rates": {"about": "By transition-state theory, at kT/h over the highest in free energy of the top and the two sides, with no tunnelling, diffusion or count of equivalent paths. Where two fragments meet, a constant is per site, and is to be multiplied by both coverages. The adsorbate's atoms vibrate harmonically on a rigid slab, with imaginary modes and those under 50 cm⁻¹ raised to that, which understates the entropy of what is loosely bound.", "°C": [200, 300, 400], "forward": {"rev-vdW-DF2_zero_point_change_to_the_top_eV": -0.07, "rev-vdW-DF2_prefactor_over_the_top_at_300_°C_per_s": "1.5e+13", "log10_rate_constant_per_s": {"rev-vdW-DF2": [13.0, 13.1, 13.1], "r²SCAN+rVV10": [13.0, 13.1, 13.1], "optB88-vdW": [13.0, 13.1, 13.1], "RPBE": [12.5, 12.7, 12.8], "range": [0.5, 0.4, 0.3], "range_without_RPBE": [0.0, 0.0, 0.0]}}, "backward": {"rev-vdW-DF2_zero_point_change_to_the_top_eV": -0.06, "rev-vdW-DF2_prefactor_over_the_top_at_300_°C_per_s": "1.0e+13", "log10_rate_constant_per_s": {"rev-vdW-DF2": [7.4, 8.4, 9.1], "r²SCAN+rVV10": [7.1, 8.2, 8.9], "optB88-vdW": [7.9, 8.9, 9.5], "RPBE": [7.8, 8.7, 9.4], "range": [0.8, 0.7, 0.6], "range_without_RPBE": [0.8, 0.7, 0.6]}}, "from_the_gas": {"about": "Of an ideal gas that is trapped at every collision, and then either leaves or takes this step, on 15 sites a nm².", "collisions_per_site_and_s_at_10_Pa": [7300.0, 6600.0, 6100.0], "log10_chance_per_collision": {"rev-vdW-DF2": [0.0, 0.0, 0.0], "r²SCAN+rVV10": [0.0, 0.0, 0.0], "optB88-vdW": [0.0, 0.0, 0.0], "RPBE": [0.0, 0.0, 0.0], "range": [0.0, 0.0, 0.0], "range_without_RPBE": [0.0, 0.0, 0.0]}}}, "in_rev-vdW-DF2": {"apart": {"AlH(CH3)Br*": "Al to 4 Al and 1 Ti; Br to 1 Al; H to 1 Al", "Al(CH3)Br*": "Al to 4 Al and 1 Ti; Br to 1 Al", "H*": "H to 1 Al and 2 Ti"}, "along_the_path": {"before": {"eV_against_the_top_on_the_structures_mesh": -0.02, "parting_Al1–H7_Å": 1.87, "bonded": "Al to 2 Al and 2 Ti; Br to 1 Al; H to 1 Ti"}, "top": {"eV_against_the_top_on_the_structures_mesh": 0.0, "parting_Al1–H7_Å": 2.03, "bonded": "Al to 2 Al and 2 Ti; Br to 1 Al; H to 1 Al and 1 Ti"}, "after": {"eV_against_the_top_on_the_structures_mesh": -0.54, "parting_Al1–H7_Å": 4.46, "bonded": "Al to 4 Al and 1 Ti; Br to 1 Al; H to 1 Al and 2 Ti"}}, "at_the_top": {"bonds_to_the_slab_Å": {"Al1–Ti(s)": [2.69, 3.13], "Al1–Al(s)": [2.7, 2.73], "Br2–Al(s)": [2.53], "H7–Ti(s)": [1.89], "H7–Al(s)": [1.93]}, "own_bonds_Å": {"Al1–Br2": 2.61, "Al1–C3": 1.98, "C3–H4": 1.1, "C3–H5": 1.1, "C3–H6": 1.1}, "bader_charge_e": -1.14, "bader_charges_e": {"Al1": 1.18, "Br2": -0.82, "C3": -0.72, "H4": -0.01, "H5": 0.01, "H6": 0.01, "H7": -0.8}, "work_function_eV": {"clean": 4.29, "with_it": 4.4}, "d_band_centre_of_the_bonded_atoms_when_clean_eV": 1.13, "largest_move_of_a_slab_atom_Å": 0.37, "wavenumbers_cm-1": "261i 28 51 54 116 130 146 152 203 250 605 613 628 668 1173 1233 1387 1392 2920 2994 3006", "structure_Å": "Al1 0.00 0.00 1.39; Br2 -2.28 -0.14 2.65; C3 1.08 0.02 3.05; H4 2.16 0.00 2.89; H5 0.81 -0.85 3.67; H6 0.83 0.93 3.62; H7 -0.46 1.79 0.53; Ti(s) -0.07 -1.79 -1.18; Ti(s) -0.14 0.92 -1.13; Al(s) 2.23 -0.46 -0.07; Al(s) -2.37 -0.53 0.14; Al(s) -2.22 2.37 -0.01"}}, "notes": ["No barrier was sought between the gas and its adsorbed state."], "run_times": ["a search for a fragment's poses with the learned potential PET-MAD (91 atoms): 540 s on 16 vCPUs (Intel Xeon).", "a search for a step's saddles with the learned potential PET-MAD (91 atoms): 1,209 s on 16 vCPUs (AMD EPYC).", "rev-vdW-DF2 search for a saddle and its ends in our DFT code, with the learned potential PET-MAD choosing the steps, 2 runs (91 atoms): 544 to 2,415 s each on 16 vCPUs (AMD EPYC, Intel Xeon).", "rev-vdW-DF2 relaxation of a slab in our DFT code (84 atoms): 24 s on 16 vCPUs (AMD EPYC).", "rev-vdW-DF2 single point on a slab in our DFT code, with a search for lower electronic states, 3 runs (84 to 91 atoms): 22 to 708 s each on 16 vCPUs (AMD EPYC, Intel Xeon).", "r²SCAN+rVV10 single point on a slab in our DFT code, with a search for lower electronic states, 2 runs (84 to 91 atoms): 85 to 164 s each on 16 vCPUs (AMD EPYC).", "optB88-vdW single point on a slab in our DFT code, with a search for lower electronic states, 2 runs (84 to 91 atoms): 35 to 46 s each on 16 vCPUs (AMD EPYC).", "RPBE single point on a slab in our DFT code, with a search for lower electronic states, 2 runs (84 to 91 atoms): 26 to 36 s each on 16 vCPUs (AMD EPYC).", "searches for saddles and their ends with a learned potential, and not DFT (91 atoms): 26 s on one shared H100.", "rev-vdW-DF2 force constants of an adsorbate by finite differences in our DFT code, 2 runs (91 atoms): 265 to 560 s each on 16 vCPUs (AMD EPYC, Intel Xeon)."]}